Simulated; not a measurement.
{"formula": "AgBiP2Se6", "space_group": "R-3", "property": "relaxed structure and ground state", "method": {"name": "PBE", "program": "dft", "in_general": "The crystal is relaxed with density functional theory in a plane-wave PAW code, using PBE, a GGA functional, with spin. DFT starts from a learned potential's guess (PET-MAD or PET-OMat) where that lies near the starting structure, and from the starting structure too where the guess goes far. A few collinear magnetic orders are tried wherever a moment survives, and the relaxation keeps the starting symmetry unless such an order lowers it. All this is at 0 K, for perfectly ordered crystals, without zero-point energy, spin–orbit coupling, a Hubbard U or long-range dispersion forces.", "caveats": ["Spin–orbit coupling, which is left out, may narrow or close this gap. In our tests on 266 insulators with bismuth, pooled over methods from PBE and r²SCAN to hybrids and G₀W₀, it took 0.45 eV off the gap in the median, and up to 1.7."]}, "structure": {"cell": {"a": 6.751, "c": 45.271}, "sites": [["Ag", "6c", 0, 0, 0.0926], ["Bi", "6c", 0, 0, 0.4125], ["P", "6c", 0, 0, 0.2258], ["P", "6c", 0, 0, 0.2763], ["Se", "18f", -0.0003, 0.374, 0.6229], ["Se", "18f", 0.0113, 0.6458, 0.877]], "relaxed_in": "PBE", "starting_structure": "a measured one from the Crystallography Open Database", "before_relaxation": {"space_group": "R-3", "cell": {"a": 6.652, "c": 39.615}, "sites": [["Ag", "6c", 0, 0, 0.0944], ["Bi", "6c", 0, 0, 0.412], ["P", "6c", 0, 0, 0.2221], ["P", "6c", 0, 0, 0.279], ["Se", "18f", 0.0012, 0.3761, 0.6278], ["Se", "18f", 0.0098, 0.6437, 0.8712]]}}, "values": {"volume_Å3_per_atom": 29.78, "density_g_per_cm3": 4.75, "formation_energy_eV_per_atom": -0.198, "band_gap_eV": 1.31, "least_direct_gap_eV": 1.45, "magnetic_order": "none"}, "measured": ["Measured at an unlisted temperature: a = 6.652 Å and c = 39.615 Å (Gave et al., Inorganic Chemistry, 2005; COD 4327327). The relaxed volume is 17.7% larger. In the measured cell, the relaxed fractional coordinates put every atom within 0.23 Å of its measured place."], "notes_on_the_results": {"notes": ["Relaxed AgBiP₂Se₆: space group R-3, 20 atoms in the primitive cell, 29.78 Å³ per atom, 4.75 g/cm³", "Neighbours: Ag has 6 Se (3 at 2.79 and 3 at 3.07 Å) [AgSe₆ octahedron, angles 74 to 98°]. Bi has 6 Se (3 at 2.98 and 3 at 2.99 Å) [BiSe₆ octahedron, angles 81 to 95°]. P1 has 3 Se at 2.22 Å and 1 P at 2.29 Å. P2 has 3 Se at 2.21 Å and 1 P at 2.29 Å. Se1 has 1 P at 2.21 Å, 1 Bi at 2.99 Å and 1 Ag at 3.07 Å. Se2 has 1 P at 2.22 Å, 1 Ag at 2.79 Å and 1 Bi at 2.98 Å. The shortest Ag–Bi distance is 3.94 Å.", "The strongest bonds, judged by their lengths, form layers, and the shortest contact between those is Se–Se at 4.50 Å.", "DFT ends in this structure both from the starting structure and from a learned potential's guess.", "Formation energy: −0.198 eV per atom, from fcc Ag (space group Fm-3m), rhombohedral Bi (space group R-3m), black P (space group Cmce; measured enthalpies usually start from red P or else from white P, which lies higher) and trigonal Se (space group P3_121).", "Magnetism: no moments survive from a start with parallel spins.", "Band gap (PBE): 1.31 eV, indirect, from a point near k = (0.15, 0.13, 0.07) to Γ. At their nearest, the two edges' k-points lie 0.26 Å⁻¹ apart. The least direct gap is 1.45 eV, at Γ. Spin–orbit coupling, which is left out, may narrow or close this gap. In our tests on 266 insulators with bismuth, pooled over methods from PBE and r²SCAN to hybrids and G₀W₀, it took 0.45 eV off the gap in the median, and up to 1.7. Here k is in the reciprocal axes of the conventional cell."]}, "run_times": {"this_calculation": ["PBE single point, 2 runs (20 atoms, 25 k-points, spin-polarised): 12 to 13 s each on 4 vCPUs (AMD EPYC).", "PBE relaxation, 3 runs (20 atoms): from 8 s (16 k-points, 2 steps) to 35 s (25 k-points, 11 steps) on 4 vCPUs (AMD EPYC), summing to 61 s.", "PBE relaxation, 2 runs (20 atoms, 2 steps): 6 s (25 k-points) and 24 s (98 k-points) on 16 vCPUs.", "PBE single point with band energies (20 atoms, 25 k-points, bands at 27 k-points): 8 s on 16 vCPUs (Intel Xeon).", "PBE single point with band energies (20 atoms, 25 k-points, bands at 18 k-points): 14 s on 4 vCPUs (AMD EPYC).", "Together these used 17 vCPU-minutes."]}}